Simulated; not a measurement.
{"formula": "Sc4Hf3O12", "space_group": "P-1", "property": "electric field gradients and quadrupole couplings", "method": {"name": "r²SCAN", "program": "dft", "known_error": "In our tests on 74 crystals, 83 quadrupole couplings of various elements lay typically 10% from the measured ones, and within 25% four times in five, though small ones can be far off."}, "notes": ["The gradients are for atoms at rest. Vzz is the tensor's principal value of largest size. A coupling is the size of eQVzz/h, for the isotope's tabulated quadrupole moment Q (Stone, IAEA, INDC(NDS)-0833, 2021). A site's number counts its element's sites in the structure's order.", "Spin–orbit coupling is left out, which can move the gradients at and beside Hf. In our tests it moved some heavy elements' by next to nothing, and Bi's in Bi₂Se₃ by over half.", "The remaining notes are on the crystal's structure and ground state.", "The gap in r²SCAN is typically 20 to 30% too narrow, by our tests."], "caution": "Some of these results are doubtful; see the notes after them.", "structure": {"cell": {"a": 6.156, "b": 6.152, "c": 12.214, "alpha": 99.41, "beta": 99.34, "gamma": 99.7}, "sites": [["Sc", "2i", 0.1051, 0.1363, 0.4059], ["Sc", "2i", 0.1786, 0.3945, 0.6814], ["Sc", "2i", 0.1873, 0.3926, 0.1798], ["Sc", "2i", 0.3585, 0.6789, 0.9456], ["Hf", "2i", 0.1112, 0.1402, 0.9058], ["Hf", "2i", 0.3579, 0.6827, 0.4442], ["Hf", "2i", 0.496, 0.9945, 0.7509], ["O", "2i", 0.0702, 0.4188, 0.8405], ["O", "2i", 0.0814, 0.8247, 0.9639], ["O", "2i", 0.084, 0.8217, 0.4634], ["O", "2i", 0.0848, 0.4222, 0.3415], ["O", "2i", 0.1743, 0.0621, 0.7116], ["O", "2i", 0.1828, 0.0558, 0.2004], ["O", "2i", 0.3179, 0.4151, 0.0374], ["O", "2i", 0.3241, 0.4266, 0.5403], ["O", "2i", 0.4022, 0.6765, 0.7783], ["O", "2i", 0.4069, 0.6833, 0.2817], ["O", "2i", 0.4396, 0.0953, 0.911], ["O", "2i", 0.4445, 0.0917, 0.4118]], "relaxed_in": "r²SCAN", "starting_structure": "a calculated one from the Materials Project"}, "values": {"sites": {"Sc1": {"Vzz_1e21_V_per_m2": 3.68, "asymmetry": 0.77, "Vzz_axis": "at 86° to its shortest bond (to O)", "isotope": "45Sc", "quadrupole_coupling_size_MHz": 19.6, "highest_NQR_line_MHz": 3.93}, "Sc2": {"Vzz_1e21_V_per_m2": 3.77, "asymmetry": 0.36, "Vzz_axis": "at 69° to its shortest bond (to O)", "isotope": "45Sc", "quadrupole_coupling_size_MHz": 20.0, "highest_NQR_line_MHz": 4.24}, "Sc3": {"Vzz_1e21_V_per_m2": 3.88, "asymmetry": 0.73, "Vzz_axis": "at 83° to its shortest bond (to O)", "isotope": "45Sc", "quadrupole_coupling_size_MHz": 20.6, "highest_NQR_line_MHz": 4.17}, "Sc4": {"Vzz_1e21_V_per_m2": 3.56, "asymmetry": 0.5, "Vzz_axis": "at 79° to its shortest bond (to O)", "isotope": "45Sc", "quadrupole_coupling_size_MHz": 18.9, "highest_NQR_line_MHz": 3.95}, "Hf1": {"Vzz_1e21_V_per_m2": 23.6, "asymmetry": 0.22, "isotope": "177Hf", "quadrupole_coupling_size_MHz": 1925, "highest_NQR_line_MHz": 411}, "Hf2": {"Vzz_1e21_V_per_m2": 24.4, "asymmetry": 0.32, "isotope": "177Hf", "quadrupole_coupling_size_MHz": 1988, "highest_NQR_line_MHz": 422}, "Hf3": {"Vzz_1e21_V_per_m2": 28.3, "asymmetry": 0.06, "isotope": "177Hf", "quadrupole_coupling_size_MHz": 2303, "highest_NQR_line_MHz": 493}, "O1": {"Vzz_1e21_V_per_m2": 1.92, "asymmetry": 0.6, "isotope": "17O", "quadrupole_coupling_size_MHz": 1.19, "highest_NQR_line_MHz": 0.337}, "O2": {"Vzz_1e21_V_per_m2": 2.35, "asymmetry": 0.33, "isotope": "17O", "quadrupole_coupling_size_MHz": 1.46, "highest_NQR_line_MHz": 0.428}, "O3": {"Vzz_1e21_V_per_m2": 1.92, "asymmetry": 0.66, "isotope": "17O", "quadrupole_coupling_size_MHz": 1.19, "highest_NQR_line_MHz": 0.333}, "O4": {"Vzz_1e21_V_per_m2": 1.89, "asymmetry": 0.77, "isotope": "17O", "quadrupole_coupling_size_MHz": 1.17, "highest_NQR_line_MHz": 0.322}, "O5": {"Vzz_1e21_V_per_m2": -1.81, "asymmetry": 0.75, "isotope": "17O", "quadrupole_coupling_size_MHz": 1.12, "highest_NQR_line_MHz": 0.308}, "O6": {"Vzz_1e21_V_per_m2": 1.35, "asymmetry": 0.86, "isotope": "17O", "quadrupole_coupling_size_MHz": 0.833, "highest_NQR_line_MHz": 0.225}, "O7": {"Vzz_1e21_V_per_m2": 1.72, "asymmetry": 0.78, "isotope": "17O", "quadrupole_coupling_size_MHz": 1.07, "highest_NQR_line_MHz": 0.293}, "O8": {"Vzz_1e21_V_per_m2": 2.15, "asymmetry": 0.44, "isotope": "17O", "quadrupole_coupling_size_MHz": 1.33, "highest_NQR_line_MHz": 0.385}, "O9": {"Vzz_1e21_V_per_m2": 1.26, "asymmetry": 0.96, "isotope": "17O", "quadrupole_coupling_size_MHz": 0.777, "highest_NQR_line_MHz": 0.207}, "O10": {"Vzz_1e21_V_per_m2": 1.44, "asymmetry": 0.79, "isotope": "17O", "quadrupole_coupling_size_MHz": 0.89, "highest_NQR_line_MHz": 0.244}, "O11": {"Vzz_1e21_V_per_m2": 1.67, "asymmetry": 0.88, "isotope": "17O", "quadrupole_coupling_size_MHz": 1.03, "highest_NQR_line_MHz": 0.279}, "O12": {"Vzz_1e21_V_per_m2": 1.54, "asymmetry": 0.97, "isotope": "17O", "quadrupole_coupling_size_MHz": 0.953, "highest_NQR_line_MHz": 0.253}}}, "ground_state": {"method": "r²SCAN", "program": "dft", "energy_above_hull_meV_per_atom": 15, "magnetic_order": "none"}, "notes_on_the_results": {"notes": ["Where the asymmetry is near 1, Vzz's sign and axis say little."]}, "run_times": {"this_property": ["r²SCAN single point with electric field gradients (38 atoms, 100 k-points): 29 s on 16 vCPUs (AMD EPYC)."]}}